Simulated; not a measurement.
{"material": "amorphous SiO₂/largely crystalline HfO₂ with an oxide layer of Zr, at 10.9×10¹⁴ cations/cm²", "family": "thinner and thicker dipole layers between amorphous silica and largely crystalline hafnia", "design": {"dopant": "Zr", "codopant": null, "share": 50, "cations": 12}, "added_cations_1e14_per_cm2": {"Zr": 10.88}, "method": "Learned potentials made this structure. NEP89 quenched the two films, and PET-MAD relaxed them, and then, with every mass set to 25 u, melted the middle of the stack at 5000 K, held it at 3200 K for 4.5 ps, cooled it to 1400 K in 9 ps and then to 100 K, and relaxed it. r²SCAN at 500 eV (PAW, Γ point, dipole correction) then relaxed it for up to 12 steps, towards 0.12 eV/Å. Atoms tagged 0 stayed where the potentials put them, and those tagged 2 moved as one body. The undoped stacks' and crystalline oxides' values were calculated beforehand in the DFT code, with the same PAW files. A threshold shift is the vacuum step of a blank, which is the same stack with a layer of HfO₂, less this stack's. The blank's layer has as many cations as this one. What HSE06 adds to the blank is taken from a blank with eight. No cell was tested for whether bonds still join the silica to the hafnia.", "check_against_measurements": "At this dose the method failed its check. With La, Al and Y, mean shifts from the blank were 0.37 V off, where predicting no shift gives 0.29, though the three came out in the measured order. From the stack with no layer, which wasn't the check's zero, they were 0.20 V off. The measured values were interpolated or scaled from other doses, and the other elements and quantities are unchecked at this one. No measured shift was compared for Zr.", "limits": "There is no silicon channel, gate metal or fixed charge, and the layer was put at the interface by hand. The potentials have no explicit long-range electrostatics. PET-MAD's energies favour large dipoles more than r²SCAN's do, so it probably exaggerates differences between layers. The slab's free faces can set its gap. The melt's height is fixed by an assumed volume for each oxide, which the added thickness mostly repeats.", "note": "This is one small glass. Its step scatters from glass to glass by 0.6 to 1.2 V, depending on the layer, so only the mean of many is a prediction. A state's shares are as the DFT code divides it among the atoms, and another division would give other shares.", "zero_of_the_shifts": "The blank only adds HfO₂ to HfO₂, which should shift nothing, yet its vacuum step lies 0.41 ± 0.05 V from that of the stack with no layer, for an unknown cause. So the zero of these shifts is unsure by about that much, and those from the blank were mostly more negative than the measured ones. This layer's mean shift is negative from the blank and positive from the stack with no layer, so the calculation doesn't show which way it moves a threshold.", "threshold_shift_of_all_cells_V": {"mean": -0.118, "standard_error": 0.066, "cells": 128, "mean_from_the_stack_with_no_layer": 0.292}, "r2SCAN": {"vacuum_step_hafnia_less_silica_eV": -0.2, "slab_gap_eV": 3.648, "highest_filled_state_shares": {"O": 0.96, "Si": 0.0, "Hf": 0.04, "Zr": 0.0}, "lowest_empty_state_shares": {"O": 0.33, "Si": 0.01, "Hf": 0.04, "Zr": 0.62}, "threshold_shift_V": -1.66, "largest_force_left_eV_per_angstrom": 0.108, "dopants": {"Zr": {"effective_coordination_number": 4.84, "oxygen_bond_angstrom": 2.045, "share_of_its_oxygens_on_Si": 0.28, "share_of_its_oxygens_on_Hf": 0.41}}, "Si_O_Si_bridges": 43, "oxygens_on_one_Si": 10, "O_O_bonds": 0}, "structure_from_the_learned_potentials": {"cell_angstrom": [10.5, 10.5, 30.0], "elements": "O Si O O O O Si O O O Si O O Si O O Si Si Si O O Si O O O Si Si O Si O O O Si O O Si Si O O Si O Si O Si O O O O Si Si O O Si O O Si O O Si O O O O O O O Si O O O Si O O O Hf O O O O O Hf O O Hf O O Hf O O O Hf O O O Hf O O O Hf O Hf O O O O O O O O O O O Hf O O Hf Hf Hf O O Hf O O Hf Hf Hf Hf Hf Hf Hf O O O Hf Hf Hf O O O O O O Hf O O O Zr O O Zr O O Zr O O Zr O O O O Zr O O Zr Zr O O O Zr Zr O O O O Zr O O Zr Zr O", "tags": "010010001011001101110100101100110100100110001000000100100001011101101111112212221112112212212112212111222112122222112122222121222111111121111212111111111111111111111111111111111111", "positions_angstrom": [[7.891, 5.193, 6.179], [9.187, 2.243, 10.513], [6.822, 0.282, 7.909], [1.609, 0.13, 7.86], [2.212, 1.055, 9.946], [0.536, 1.276, 5.738], [8.693, 3.921, 6.844], [8.406, 7.182, 7.881], [2.493, 10.061, 13.771], [0.491, 7.145, 7.773], [8.781, 5.015, 9.844], [7.895, 1.752, 9.681], [2.058, 3.404, 5.23], [9.74, 7.282, 8.819], [10.007, 6.054, 9.826], [6.686, 8.559, 9.842], [4.563, 2.6, 8.118], [3.855, 10.078, 12.918], [2.723, 7.71, 11.31], [7.494, 5.892, 10.187], [5.439, 8.671, 7.613], [8.488, 1.976, 13.48], [3.94, 5.146, 5.091], [1.858, 6.798, 5.5], [2.897, 5.074, 9.769], [4.308, 0.776, 5.789], [6.358, 7.034, 10.45], [2.978, 6.263, 12.121], [6.03, 9.64, 8.763], [7.02, 7.79, 5.706], [8.053, 5.768, 14.356], [6.869, 1.907, 13.39], [7.302, 1.797, 8.175], [9.833, 8.602, 9.792], [4.41, 7.724, 5.345], [0.564, 7.515, 6.177], [10.211, 8.552, 11.392], [9.622, 7.086, 5.549], [4.414, 2.258, 5.041], [2.835, 4.713, 11.37], [10.351, 9.945, 12.207], [1.221, 1.483, 8.662], [6.127, 2.892, 8.216], [3.434, 6.524, 5.827], [6.074, 7.016, 12.046], [3.928, 3.719, 7.164], [5.436, 10.142, 5.432], [4.317, 1.161, 7.381], [8.194, 6.815, 6.3], [3.628, 3.622, 5.575], [8.135, 2.38, 6.891], [2.899, 7.643, 9.718], [0.884, 2.815, 6.159], [3.536, 6.479, 7.437], [10.371, 1.792, 9.498], [1.424, 10.497, 6.238], [8.848, 4.271, 8.404], [2.868, 0.084, 5.501], [5.616, 8.594, 5.996], [9.081, 3.826, 10.868], [0.703, 9.109, 5.919], [0.23, 8.667, 15.123], [4.09, 3.884, 11.882], [4.834, 10.386, 9.64], [10.112, 3.799, 6.07], [4.18, 2.452, 9.666], [3.63, 6.356, 9.036], [1.507, 2.741, 7.675], [5.147, 6.411, 9.559], [9.178, 1.697, 12.031], [3.799, 0.991, 10.275], [1.194, 7.946, 11.652], [9.355, 6.692, 16.348], [4.183, 1.22, 18.621], [9.996, 0.693, 23.43], [8.249, 10.076, 23.143], [10.119, 1.156, 21.156], [6.497, 9.754, 24.955], [8.248, 7.353, 22.951], [8.244, 2.103, 22.944], [9.859, 5.058, 19.567], [8.785, 0.616, 14.393], [6.003, 6.112, 21.264], [4.746, 8.607, 24.532], [0.377, 8.956, 20.73], [5.8, 3.466, 20.381], [1.245, 8.609, 24.536], [1.245, 4.83, 23.146], [5.257, 3.922, 17.468], [4.746, 10.077, 23.14], [8.245, 3.354, 24.53], [8.468, 0.209, 19.383], [8.247, 4.828, 23.143], [4.225, 2.159, 14.804], [10.377, 10.087, 19.257], [2.997, 2.062, 24.899], [3.001, 7.313, 24.908], [1.45, 9.234, 18.019], [6.496, 5.942, 23.434], [2.97, 0.77, 21.254], [7.735, 7.71, 17.646], [9.526, 8.471, 18.27], [4.744, 4.829, 23.144], [6.493, 7.314, 24.903], [6.495, 2.062, 24.897], [4.154, 8.824, 17.601], [9.942, 0.986, 17.356], [4.742, 7.354, 22.948], [2.876, 5.946, 21.378], [4.744, 2.103, 22.943], [9.992, 2.06, 24.902], [1.245, 10.078, 23.143], [2.996, 0.693, 23.428], [1.243, 7.356, 22.953], [0.756, 6.449, 18.895], [8.197, 1.731, 20.752], [8.247, 8.606, 24.534], [4.448, 4.916, 20.688], [2.995, 9.755, 24.956], [1.242, 2.105, 22.946], [4.744, 3.354, 24.529], [9.998, 9.753, 24.959], [9.993, 7.311, 24.912], [1.342, 7.274, 20.8], [9.995, 5.944, 23.437], [1.538, 2.17, 20.826], [1.244, 3.356, 24.532], [6.498, 0.691, 23.428], [2.995, 5.944, 23.436], [7.897, 0.953, 17.519], [10.211, 5.933, 21.253], [3.251, 3.219, 20.621], [6.6, 7.938, 19.18], [6.878, 3.902, 18.653], [5.124, 7.873, 20.493], [4.817, 1.558, 20.559], [6.495, 4.502, 24.957], [6.531, 0.911, 21.403], [4.493, 6.189, 19.084], [6.808, 1.877, 18.932], [6.308, 6.805, 16.467], [9.995, 4.501, 24.959], [3.192, 9.937, 19.003], [2.994, 4.502, 24.959], [8.521, 3.586, 20.075], [2.596, 4.455, 14.458], [4.522, 2.212, 16.787], [4.912, 9.878, 20.209], [4.302, 7.082, 14.848], [5.105, 3.049, 13.377], [7.486, 8.341, 14.348], [8.02, 3.13, 17.044], [0.8, 3.743, 13.815], [5.705, 4.693, 14.164], [0.87, 1.832, 14.252], [0.554, 10.414, 13.989], [9.099, 3.34, 14.144], [0.648, 3.492, 19.34], [3.052, 8.232, 20.17], [0.41, 5.902, 14.108], [2.435, 6.328, 14.435], [1.472, 0.971, 19.172], [9.21, 7.609, 12.216], [0.784, 2.474, 17.507], [6.148, 6.639, 14.032], [2.509, 2.238, 16.828], [7.574, 9.561, 16.713], [0.139, 4.001, 16.269], [6.882, 10.246, 14.791], [9.33, 7.33, 14.182], [6.252, 1.104, 16.235], [2.322, 6.709, 16.457], [4.006, 0.904, 11.915], [8.243, 5.513, 18.306], [4.384, 7.0, 17.104], [5.186, 9.959, 13.81], [3.731, 8.787, 11.926], [0.584, 7.656, 17.159], [8.799, 4.642, 15.929], [1.46, 4.055, 11.929]]}, "structure_after_r2SCAN": {"cell_angstrom": [10.5, 10.5, 30.0], "elements": "O Si O O O O Si O O O Si O O Si O O Si Si Si O O Si O O O Si Si O Si O O O Si O O Si Si O O Si O Si O Si O O O O Si Si O O Si O O Si O O Si O O O O O O O Si O O O Si O O O Hf O O O O O Hf O O Hf O O Hf O O O Hf O O O Hf O O O Hf O Hf O O O O O O O O O O O Hf O O Hf Hf Hf O O Hf O O Hf Hf Hf Hf Hf Hf Hf O O O Hf Hf Hf O O O O O O Hf O O O Zr O O Zr O O Zr O O Zr O O O O Zr O O Zr Zr O O O Zr Zr O O O O Zr O O Zr Zr O", "tags": "010010001011001101110100101100110100100110001000000100100001011101101111112212221112112212212112212111222112122222112122222121222111111121111212111111111111111111111111111111111111", "positions_angstrom": [[7.891, 5.193, 6.179], [9.188, 2.271, 10.486], [6.822, 0.282, 7.909], [1.609, 0.13, 7.86], [2.201, 1.057, 9.942], [0.536, 1.276, 5.738], [8.693, 3.921, 6.844], [8.406, 7.182, 7.881], [2.333, 10.196, 13.683], [0.491, 7.145, 7.773], [8.752, 5.036, 9.833], [7.894, 1.755, 9.677], [2.058, 3.404, 5.23], [9.74, 7.282, 8.819], [9.979, 6.074, 9.844], [6.705, 8.564, 9.811], [4.563, 2.6, 8.118], [3.718, 10.163, 12.885], [2.637, 7.793, 11.23], [7.45, 5.885, 10.165], [5.439, 8.671, 7.613], [8.401, 2.071, 13.39], [3.94, 5.146, 5.091], [1.858, 6.798, 5.5], [2.808, 5.132, 9.686], [4.308, 0.776, 5.789], [6.328, 7.048, 10.402], [2.865, 6.336, 12.014], [6.03, 9.64, 8.763], [7.02, 7.79, 5.706], [7.93, 5.908, 14.168], [6.797, 1.906, 13.193], [7.302, 1.797, 8.175], [9.826, 8.673, 9.666], [4.41, 7.724, 5.345], [0.564, 7.515, 6.177], [10.136, 8.649, 11.275], [9.622, 7.086, 5.549], [4.414, 2.258, 5.041], [2.727, 4.788, 11.284], [10.272, 10.032, 12.083], [1.221, 1.483, 8.662], [6.127, 2.892, 8.216], [3.434, 6.524, 5.827], [5.964, 7.079, 11.962], [3.928, 3.719, 7.164], [5.436, 10.142, 5.432], [4.317, 1.161, 7.381], [8.194, 6.815, 6.3], [3.628, 3.622, 5.575], [8.135, 2.38, 6.891], [2.894, 7.716, 9.653], [0.884, 2.815, 6.159], [3.536, 6.479, 7.437], [10.366, 1.81, 9.476], [1.424, 10.497, 6.238], [8.848, 4.271, 8.404], [2.868, 0.084, 5.501], [5.616, 8.594, 5.996], [9.038, 3.847, 10.854], [0.703, 9.109, 5.919], [0.095, 8.793, 14.908], [4.013, 3.991, 11.754], [4.836, 10.391, 9.637], [10.112, 3.799, 6.07], [4.164, 2.457, 9.652], [3.602, 6.396, 9.02], [1.507, 2.741, 7.675], [5.125, 6.422, 9.509], [9.201, 1.749, 12.005], [3.79, 0.995, 10.253], [1.102, 8.011, 11.544], [9.202, 6.901, 16.122], [4.011, 1.435, 18.335], [9.792, 0.937, 23.123], [8.045, 10.321, 22.836], [9.932, 1.384, 20.854], [6.293, 9.999, 24.648], [8.043, 7.598, 22.644], [8.04, 2.348, 22.636], [9.676, 5.256, 19.294], [8.703, 0.742, 14.326], [5.814, 6.33, 20.968], [4.541, 8.852, 24.225], [0.205, 9.182, 20.441], [5.591, 3.678, 20.082], [1.041, 8.854, 24.229], [1.041, 5.075, 22.838], [5.095, 4.124, 17.175], [4.541, 10.322, 22.833], [8.041, 3.599, 24.222], [8.279, 0.412, 19.109], [8.042, 5.073, 22.836], [4.069, 2.259, 14.531], [10.195, 10.32, 18.989], [2.793, 2.306, 24.592], [2.796, 7.558, 24.601], [1.257, 9.482, 17.724], [6.292, 6.186, 23.127], [2.764, 0.988, 20.954], [7.565, 7.908, 17.424], [9.343, 8.677, 18.032], [4.539, 5.074, 22.837], [6.288, 7.558, 24.596], [6.291, 2.307, 24.59], [3.965, 9.042, 17.298], [9.781, 1.173, 17.093], [4.538, 7.599, 22.641], [2.685, 6.191, 21.076], [4.539, 2.348, 22.636], [9.788, 2.305, 24.595], [1.041, 10.323, 22.836], [2.791, 0.937, 23.121], [1.038, 7.601, 22.646], [0.568, 6.649, 18.636], [7.998, 1.952, 20.466], [8.043, 8.851, 24.227], [4.251, 5.122, 20.423], [2.79, 10.0, 24.649], [1.038, 2.35, 22.639], [4.54, 3.599, 24.222], [9.793, 9.998, 24.652], [9.789, 7.556, 24.604], [1.144, 7.49, 20.51], [9.791, 6.189, 23.13], [1.344, 2.402, 20.54], [1.04, 3.601, 24.224], [6.293, 0.936, 23.121], [2.79, 6.189, 23.129], [7.74, 1.171, 17.265], [10.005, 6.154, 20.959], [3.049, 3.44, 20.349], [6.379, 8.127, 18.908], [6.689, 4.11, 18.394], [4.901, 8.094, 20.24], [4.61, 1.77, 20.282], [6.291, 4.747, 24.65], [6.328, 1.146, 21.102], [4.288, 6.391, 18.815], [6.643, 2.095, 18.667], [6.144, 6.995, 16.224], [9.791, 4.746, 24.652], [3.009, 10.153, 18.705], [2.789, 4.747, 24.652], [8.325, 3.819, 19.817], [2.408, 4.605, 14.344], [4.372, 2.401, 16.52], [4.712, 10.092, 19.923], [4.127, 7.146, 14.654], [5.061, 3.125, 13.187], [7.356, 8.47, 14.146], [7.863, 3.315, 16.82], [0.638, 3.881, 13.683], [5.651, 4.745, 14.032], [0.719, 1.988, 14.206], [0.399, 10.576, 13.883], [8.937, 3.472, 14.002], [0.465, 3.71, 19.061], [2.848, 8.449, 19.85], [0.24, 6.032, 13.878], [2.24, 6.478, 14.274], [1.298, 1.21, 18.876], [9.064, 7.724, 12.007], [0.642, 2.646, 17.24], [6.005, 6.725, 13.946], [2.368, 2.458, 16.558], [7.393, 9.745, 16.501], [-0.006, 4.214, 16.054], [6.754, 10.37, 14.61], [9.177, 7.485, 13.981], [6.108, 1.301, 15.984], [2.148, 6.908, 16.267], [3.977, 0.967, 11.882], [8.071, 5.704, 17.998], [4.201, 7.194, 16.882], [5.003, 9.982, 13.805], [3.599, 8.884, 11.878], [0.415, 7.866, 16.937], [8.652, 4.85, 15.77], [1.356, 4.111, 11.8]]}, "run_times": ["melt and quench of 2 cells with the learned potential PET-MAD, 64 runs (180 atoms): 3,702 to 5,894 s each on 4 vCPUs (AMD EPYC, Intel Xeon).", "r²SCAN relaxation, 128 runs (180 atoms): 91 to 1,520 s each on 16 vCPUs (AMD EPYC, Intel Xeon).", "HSE06 single point, 4 runs (180 atoms): 464 to 622 s each on 16 vCPUs (AMD EPYC)."]}